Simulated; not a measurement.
{"formula": "Cu2GaAlTe4", "space_group": "I-4", "property": "point defect", "of": {"defect": "Mg on Ga's site"}, "method": {"name": "r²SCAN+rVV10 supercell at one k-point, searched from several starting structures in PBEsol, corrected for its size, and set against HSE06's band edges", "program": "VASP 6.6.1, with our DFT code for the band edges and the permittivity, and pydefect 0.10.1 for the correction", "known_error": "Twenty-four acceptors' levels were 0.26 eV from measured ones on average, and mostly too deep; formation energies were 0.5 eV off for Schottky and Frenkel pairs, nearly all in halides, and a like calculation of neutral oxygen vacancies was 0.8 eV off."}, "notes": ["Charges from +1 to −1 were calculated, in a supercell of 48 atoms whose images lie 11.2 Å apart. There, at one mean-value k-point, away from Γ, VASP relaxed six defect structures with PBEsol, and then, with r²SCAN+rVV10, the best at each charge that the defect held. A relaxation stops, often at its first step in the second functional, once it is predicted to gain under 4 meV more in the first or 8 meV in the second, and that gain is counted. One that runs out of steps may have up to 50 meV left. The size correction (after Kumagai and Oba) uses a static permittivity of 11.4 to 12.0 by axis.", "Only the nearest neighbours are listed, so longer bonds may be left out.", "The remaining notes are on the crystal's structure and ground state.", "r²SCAN+rVV10 puts Cu's and Ag's filled d levels too high, so such a compound's gap is typically 0.6 to 1.1 eV too narrow, and can close.", "With spin–orbit coupling a gap in r²SCAN+rVV10 is usually too narrow, so it needn't be nearer the real one than the gap without."], "structure": {"cell": {"a": 6.009, "c": 11.95}, "sites": [["Cu", "2a", 0, 0, 0], ["Cu", "2c", 0, 0.5, 0.25], ["Ga", "2b", 0, 0, 0.5], ["Al", "2d", 0, 0.5, 0.75], ["Te", "8g", 0.2395, 0.2497, 0.1253]], "relaxed_in": "r²SCAN+rVV10", "starting_structure": "a calculated one from the Open Quantum Materials Database"}, "values": {"host_band_gap_eV": 1.59, "stable_charges": [0, -1], "transition_levels": [{"charges": "0/-1", "above_valence_band_eV": 0.04, "below_conduction_band_eV": 1.55, "kind": "shallow acceptor"}], "formation_energy_with_fermi_level_at_valence_band_top_eV": {"0": 0.7, "-1": 0.74}, "formation_energy_with_fermi_level_in_mid_gap_eV": -0.06, "growth_for_these_energies": {"favours_the_defect": "most", "chemical_potentials_from_elements_at_0_K_eV": {"Mg": -1.96, "Ga": -1.02}, "in_equilibrium_with": ["solid CuAlTe₂ from the Materials Project", "solid MgTe from the Materials Project", "solid Cu₂GaTe₃ from Alexandria"]}}, "ground_state": {"method": "r²SCAN+rVV10", "program": "our DFT code", "energy_above_hull_meV_per_atom": 1, "magnetic_order": "none"}, "notes_on_the_results": {"notes": ["Aligned by the mean electrostatic potential, HSE06's valence-band top lies 0.43 eV below r²SCAN+rVV10's, and its conduction-band bottom 0.18 eV above r²SCAN+rVV10's, whose gap is 0.98 eV with the supercell's settings. These values leave out spin–orbit coupling, which narrows the ground state's gap by 0.16 eV. Unless it is said below, a deep level stays put while those edges move, so its depth changes by that edge's shift.", "The level (0/−1) is shallow: no deeper state of its hole was found by a search that began in PBEsol, and a hydrogen-like model with a calculated band mass of 0.38 free-electron masses binds it by roughly 0.038 eV.", "At a charge of −1, it has 4 Te at 2.72 Å, where Ga had 4 Te at 2.64 Å.", "With the Fermi level less than 0.85 eV below the conduction-band bottom its energy is below zero, so it would form until it had pushed the Fermi level back."]}, "run_times": {"this_property": ["Our DFT code, r²SCAN single point, 2 runs (8 atoms): 13 s (4×4×4 k-mesh) and 22 s (200 k-points) on 4 vCPUs.", "Our DFT code, r²SCAN single point with band energies, 3 runs (8 atoms): from 12 s (5×5×5 k-mesh, bands at 4 k-points) to 27 s (4×4×4 k-mesh, bands at 62 k-points) on 4 vCPUs (AMD EPYC), summing to 55 s.", "Our DFT code, HSE06 single point with band energies (8 atoms, 75 k-points, bands at 4 k-points): 96 s on 16 vCPUs (AMD EPYC).", "Our DFT code, r²SCAN DFPT Γ-point phonons, permittivity and Born charges with their ground state (8 atoms, 5×5×5 k-mesh, 8×8×8 k-mesh for the density and further k-points of its own for the field's response): 89 s on 16 vCPUs (AMD EPYC).", "pydefect, finite-size charge corrections, 5 runs: 2 to 3 s each on 4 vCPUs, summing to 12 s.", "Its runs, timed or not, include those on the perfect crystal, and any on an element, but not those behind its hull of competing phases."]}}